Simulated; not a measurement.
{"formula": "Rh2Pt8Zn", "space_group": "C2/m", "property": "electric field gradients and quadrupole couplings", "method": {"name": "r²SCAN", "program": "dft", "known_error": "These runs use the DFT code's usual PAW data, as the ground state did."}, "notes": ["The gradients are for atoms at rest. Vzz is the tensor's principal value of largest size. A coupling is the size of eQVzz/h, for the isotope's tabulated quadrupole moment Q (Stone, IAEA, INDC(NDS)-0833, 2021). A site's number counts its element's sites in the structure's order.", "Spin–orbit coupling is left out, which can move the gradients at and beside Pt. In our tests it moved some heavy elements' by next to nothing, and Bi's in Bi₂Se₃ by over half.", "The gradients are those of the magnetic state, whose order, uneven filling of the orbitals or slight distortion can give a site a gradient or an asymmetry that the structure's symmetry forbids. Where it makes a site's atoms differ, the largest is given. An NQR line leaves out the hyperfine field of that order, which would split it.", "The remaining notes are on the crystal's structure and ground state.", "The magnetic orders were compared without spin–orbit coupling, which is strong on Rh, and can change which is lowest."], "caution": "Some of these results are doubtful; see the notes after them.", "structure": {"cell": {"a": 14.065, "b": 3.898, "c": 6.18, "beta": 105.4}, "sites": [["Rh", "4i", 0.2762, 0, 0.3676], ["Pt", "4i", 0.0926, 0, 0.4466], ["Pt", "4i", 0.1809, 0, 0.9148], ["Pt", "4i", 0.3637, 0, 0.8166], ["Pt", "4i", 0.4544, 0, 0.2714], ["Zn", "2a", 0, 0, 0]], "relaxed_in": "r²SCAN", "starting_structure": "a calculated one from the Alexandria database"}, "values": {"sites": {"Rh": {"Vzz_1e21_V_per_m2": -0.46, "asymmetry": 0.1}, "Pt1": {"Vzz_1e21_V_per_m2": -2.4, "asymmetry": 0.25, "Vzz_axis": "at 53° to its shortest bond (to Pt)"}, "Pt2": {"Vzz_1e21_V_per_m2": 2.33, "asymmetry": 0.38, "Vzz_axis": "along its bonds to Pt and Rh"}, "Pt3": {"Vzz_1e21_V_per_m2": -2.28, "asymmetry": 1.0}, "Pt4": {"Vzz_1e21_V_per_m2": 2.13, "asymmetry": 0.34, "Vzz_axis": "at 31° to its shortest bond (to Rh)"}, "Zn": {"Vzz_1e21_V_per_m2": 0.48, "asymmetry": 0.58, "isotope": "67Zn", "quadrupole_coupling_size_MHz": 1.41, "highest_NQR_line_MHz": 0.4}}}, "ground_state": {"method": "r²SCAN", "program": "dft", "energy_above_hull_meV_per_atom": 18, "magnetic_order": "ferromagnetic", "kind_of_order_is_decided_in_this_method": false}, "notes_on_the_results": {"notes": ["By Löwdin's projections in the DFT code, Pt1's d orbitals hold 8.95 electrons, and dxy + dx²−y² − (dxz + dyz)/2 − dz² is −0.10, with z along the axis of Vzz; Pt2's d orbitals hold 8.96 electrons, and dxy + dx²−y² − (dxz + dyz)/2 − dz² is +0.02, with z along the axis of Vzz; Pt3's d orbitals hold 8.97 electrons, and dxy + dx²−y² − (dxz + dyz)/2 − dz² is +0.09, with z along the axis of Vzz. These counts move charge from anions to cations, so they compare only between sites with like neighbours, and to about 0.03 electron. A positive imbalance makes Vzz more positive, but uneven p orbitals, which aren't counted, often outweigh it.", "The gradient at Pt1, Pt2, Pt3 and Pt4 is what is left of large parts that cancel.", "At Rh and Zn, a coarser mesh of k-points may change the gradient by up to a quarter, or by 0.04 × 10²¹ V/m² where it is small.", "We haven't compared a gradient at Pt1, Pt2, Pt3 and Pt4 with measurement, so the known error doesn't cover it.", "Where the asymmetry is near 1, Vzz's sign and axis say little.", "The remaining notes are on the crystal's structure and ground state.", "The magnetic order is undecided, since the lowest states are too close to rank with confidence. DFT often gives a metal weak moments that the real one lacks, so this one's may not be real.", "Spin–orbit coupling takes the ground state's largest spin moment from 0.45 to 0.26 μB."]}, "run_times": {"this_property": ["r²SCAN single point with electric field gradients (11 atoms, 1,280 k-points, spin-polarised): 98 s on 16 vCPUs (Intel Xeon).", "r²SCAN single point with electric field gradients on a coarser k-mesh as a check (11 atoms, 600 k-points, spin-polarised): 55 s on 16 vCPUs (Intel Xeon).", "r²SCAN single point (11 atoms, 588 k-points, spin-polarised): 51 s on 16 vCPUs (AMD EPYC).", "Together these used 54 vCPU-minutes."]}}